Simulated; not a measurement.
{"formula": "TlPbSeI", "space_group": "R3m", "property": "band gap", "method": {"name": "HSE06, without phonons or spin–orbit coupling, but for the values that name the coupling", "program": "dft", "known_error": "In our tests on ten halides of Tl or Pb, HSE06 without spin–orbit coupling missed the measured gap by 0.3 eV on average, either way."}, "notes": ["The change that spin–orbit coupling makes to the gap is from HSE06 made self-consistent with it.", "In our tests on five halides of Tl or Pb, HSE06's gap with the coupling was 0.4 to 1.0 eV narrower than the measured one.", "Coordinates of k are in the reciprocal axes of the conventional cell."], "values": {"band_gap_eV": 1.3, "gap_type": "indirect", "valence_top_at": "Γ", "conduction_bottom_at": "zone-boundary point k = (0.5, 0, 0.5)", "least_direct_gap_eV": 1.58, "least_direct_gap_at": "Γ", "band_gap_with_spin_orbit_eV": 0.89, "least_direct_gap_with_spin_orbit_eV": 1.06}, "structure": {"cell": {"a": 4.413, "c": 24.715}, "sites": [["Tl", "3a", 0, 0, 0], ["Pb", "3a", 0, 0, 0.1916], ["Se", "3a", 0, 0, 0.5869], ["I", "3a", 0, 0, 0.7675]], "relaxed_in": "r²SCAN+rVV10", "starting_structure": "a calculated one from the Alexandria database"}, "ground_state": {"method": "r²SCAN+rVV10", "program": "dft", "energy_above_hull_meV_per_atom": 54, "band_gap_eV": 1.06, "band_gap_with_spin_orbit_eV": 0.67, "magnetic_order": "none"}, "run_times": {"this_property": ["HSE06 single point with band energies, 2 runs (4 atoms): 20 s (32 k-points, bands at 2 k-points) and 24 s (108 k-points, bands at 3 k-points) on 16 vCPUs (Intel Xeon).", "HSE06+SOC single point with band energies (4 atoms, 32 k-points, bands at 2 k-points): 93 s on 16 vCPUs (Intel Xeon).", "Together these used 37 vCPU-minutes."]}}